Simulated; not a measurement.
{"formula": "AlVO4", "space_group": "P-1", "property": "point defect", "of": {"defect": "Cr on V's site", "site": ["V", "2i", 0.4831, 0.1997, 0.3751]}, "method": {"name": "r²SCAN supercell at one k-point, searched from several starting structures in PBEsol, relaxed in VASP, given its energies by single points in our DFT code, corrected for its size, and set against HSE06's band edges", "program": "VASP 6.6.1 for the supercells' structures, with our DFT code for their energies, our DFT code for the band edges and the permittivity, and pydefect 0.10.1 for the correction", "known_error": "Twenty-nine levels of Ti to Cu, nearly all in tetrahedral semiconductors, were 0.2 eV from measured ones on average, but both in gaps of over 3.5 eV were 0.8 too high; formation energies were 0.5 eV off for Schottky and Frenkel pairs, nearly all in halides, and a like calculation of neutral oxygen vacancies was 0.8 eV off. All those tests but the oxygen vacancies' had VASP's energies for the supercells, and not our DFT code's. The cells weren't relaxed again in our DFT code, which would usually change the energies only slightly. A capture's relaxation and emission peak are more sensitive to that."}, "notes": ["Where Cr has a partly filled d or f shell, its levels are less sure, since r²SCAN misplaces such a shell.", "Only the nearest neighbours are listed, so longer bonds may be left out. In such a compound of V, HSE06's gap may be too wide as well as too narrow, and the levels' depths err with it. The edges' error also passes into the formation energies of charged states, and of those with a shallow or localised carrier.", "The remaining notes are on the crystal's structure and ground state.", "In our tests on thirteen oxides of pentavalent V, the gap in r²SCAN was from 13% narrower than the measured one to 30% wider, and more often wider."], "values": {"host_band_gap_eV": 4.72, "stable_charges": [1, 0, -1], "transition_levels": [{"charges": "+1/0", "above_valence_band_eV": 2.53, "below_conduction_band_eV": 2.19}, {"charges": "0/-1", "above_valence_band_eV": 3.55, "below_conduction_band_eV": 1.17}], "formation_energy_with_fermi_level_at_valence_band_top_eV": {"+1": -1.3, "0": 1.23, "-1": 4.78}, "formation_energy_with_fermi_level_in_mid_gap_eV": 1.06, "growth_for_these_energies": {"favours_the_defect": "most", "chemical_potentials_from_elements_at_0_K_eV": {"Cr": -4.47, "V": -6.12}, "in_equilibrium_with": ["O₂ gas at 1000 K and 1 bar", "solid Al₂O₃ from the Materials Project", "solid CrVO₄ from the Materials Project"]}, "unpaired_electrons": {"+1": 0, "0": 1, "-1": 2}, "capture_of_a_carrier": {"charge_before": 0, "captures": "hole", "zero_phonon_line_eV": 2.53, "relaxation_energy_eV": 0.97, "mean_phonon_energy_meV": 92, "huang_rhys_factor": null, "classical_barrier_to_nonradiative_capture_eV": null, "emission_peak_if_radiative_eV": 1.56, "emission_width_at_300_K_eV": 0.72}}, "structure": {"cell": {"a": 6.523, "b": 7.744, "c": 9.12, "alpha": 96.21, "beta": 107.21, "gamma": 101.43}, "sites": [["Al", "2i", 0.0372, 0.1926, 0.4924], ["Al", "2i", 0.2509, 0.8003, 0.0918], ["Al", "2i", 0.4609, 0.383, 0.7101], ["V", "2i", 0.0029, 0.4963, 0.7552], ["V", "2i", 0.196, 0.1002, 0.8438], ["V", "2i", 0.4831, 0.1997, 0.3751], ["O", "2i", 0.0426, 0.2007, 0.9255], ["O", "2i", 0.0492, 0.0233, 0.6427], ["O", "2i", 0.0492, 0.349, 0.3522], ["O", "2i", 0.1553, 0.3684, 0.6741], ["O", "2i", 0.1594, 0.5976, 0.9319], ["O", "2i", 0.2486, 0.6353, 0.2365], ["O", "2i", 0.2529, 0.7972, 0.5326], ["O", "2i", 0.2577, 0.935, 0.9342], ["O", "2i", 0.3546, 0.2267, 0.5239], ["O", "2i", 0.3582, 0.0093, 0.246], ["O", "2i", 0.4562, 0.2427, 0.8612], ["O", "2i", 0.4778, 0.3818, 0.2852]], "relaxed_in": "r²SCAN", "starting_structure": "a calculated one from the Materials Project"}, "ground_state": {"method": "r²SCAN", "program": "our DFT code", "energy_above_hull_meV_per_atom": 0, "magnetic_order": "none"}, "notes_on_the_results": {"notes": ["Charges from +1 to −1 were calculated, in a supercell of 108 atoms whose images lie 10.7 Å apart. There, at one mean-value k-point, away from Γ, VASP relaxed 14 defect structures with PBEsol, and then, with r²SCAN, the best at each charge that the defect held. A relaxation stops, often at its first step in the second functional, once it is predicted to gain under 4 meV more in the first or 8 meV in the second, and that gain is counted. One that runs out of steps may have up to 50 meV left. The size correction (after Kumagai and Oba) uses a static permittivity of 7.8 to 9.4 by axis. Of three sites it is on the one that is lowest at a charge of +1, by 0.06 and 0.13 eV in PBEsol. Its other charges were started only there, and on another site its levels may differ.", "Aligned by the mean electrostatic potential, HSE06's valence-band top lies 0.73 eV below r²SCAN's, and its conduction-band bottom 0.53 eV above r²SCAN's, whose gap is 3.45 eV with the supercell's settings. Unless it is said below, a deep level stays put while those edges move, so its depth changes by that edge's shift.", "The formation energies and levels are from single points in our DFT code with r²SCAN, at the same k-point, on the structures that VASP relaxed: the perfect cell's and the defect's at charges of +1, 0 and −1. The elements' energies are our DFT code's too, as the chemical potentials are. The structures, the spins, the orbitals that decide which states count and the relaxation that follows a capture are VASP's. So are r²SCAN's own gap and band edges above, and the energy by which the perfect crystal traps a carrier, which therefore compares only roughly with the energies here.", "At a charge of +1, it has 4 O at 1.61 to 1.71 Å, where V had 4 O at 1.67 to 1.81 Å. At a charge of 0, with one unpaired electron and 86% of the atoms' spin on one Cr, it has 4 O at 1.66 to 1.80 Å, where V had 4 O at 1.67 to 1.81 Å. At a charge of −1, with two unpaired electrons and 88% of the atoms' spin on one Cr, it has 4 O at 1.72 to 1.87 Å, where V had 4 O at 1.67 to 1.81 Å.", "At a charge of 0 the defect can capture a hole from the valence-band top, which frees 2.53 eV. The atoms then move, by 1.3 amu^½ Å in mass-weighted distance, and give 0.97 eV to phonons, so the emission peaks at 1.56 eV. Of that relaxation, 0.29 eV is the correction for the cell's size, mostly for the ions' polarisation beyond it. The motion and its forces are only those within the cell. By the forces that set off that motion, the phonons' mean energy is 92 meV. That makes the band 0.70 eV wide at half its height in the cold, and 0.72 eV at 300 K. The classical barrier to capture and the Huang–Rhys factor are too sensitive to the small forces that were left on the initial structure to be given. Any error in HSE06's gap passes into these energies. Stiff modes rule the phonons' mean energy, so a Huang–Rhys factor made from it would be a lower bound. This isn't the light of a transition within Cr's own d or f shells, which wasn't calculated. The hole is taken from its band's edge, though by this method it first traps itself in this crystal, by 0.53 eV, which would lower the zero-phonon line by as much. In our tests in GaN, this method's emission peaks were 0.15 to 0.9 eV too low.", "O₂ is taken as no richer than at 1000 K and 1 bar, and all else is at 0 K. With the Fermi level less than 1.30 eV above the valence-band top its energy is below zero, so it would form until it had pushed the Fermi level back."]}, "run_times": {"this_property": ["Our DFT code, r²SCAN single point (36 atoms, 24 k-points): 8 s on 16 vCPUs (AMD EPYC).", "Our DFT code, r²SCAN single point, 4 runs (108 atoms, 1 k-point): from 44 s to 3.1 min (spin-polarised) on 4 vCPUs (Intel Xeon), summing to 8.1 min.", "Our DFT code, HSE06 single point with band energies (36 atoms, 12 k-points, bands at 4 k-points): 3.2 min on 16 vCPUs (AMD EPYC).", "Our DFT code, r²SCAN single point with band energies (36 atoms, 60 k-points, bands at 4 k-points): 13 s on 16 vCPUs (AMD EPYC).", "Our DFT code, r²SCAN DFPT Γ-point phonons, permittivity and Born charges with their ground state (36 atoms, 24 k-points, further k-points of its own for the field's response): 1.7 min on 16 vCPUs (AMD EPYC).", "pydefect, finite-size charge corrections, 15 runs: 2 s each on 4 vCPUs, summing to 30 s.", "Its runs, timed or not, include those on the perfect crystal, and any on an element, but not those behind its hull of competing phases."]}}